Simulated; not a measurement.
{"formula": "Sr3Be2O5", "space_group": "P2_1/c", "property": "phonon spectrum", "method": {"name": "harmonic phonons by finite displacements in r²SCAN", "program": "The DFT code for the forces and phonopy 4.13 for the interpolation, with our own scripts for the force constants and sums", "known_error": "In our tests of r²SCAN on insulators without moments, the highest optical frequency at Γ, without any longitudinal shift, was typically 1.3% from the measured one (91 crystals) and the entropy at 298 K 1.2% (62), with nine in ten within about 6 and 4%, but one soft polar mode was 30% too low."}, "notes": ["The force constants are from frozen waves at 8 distinct wavevectors, on a superlattice that is at least 7 Å across.", "The LO–TO splitting is from Born charges and ε∞ found by perturbation theory with r²SCAN.", "The optical frequencies at Γ are without the shift of the longitudinal modes.", "The sums over the modes are given whether or not the crystal survives to each temperature, and leave out anharmonicity and thermal expansion.", "An instability between the calculated wavevectors could be missed, as could a weak one to a uniform strain.", "The Debye temperature is that of a Debye spectrum with the same mean frequency, and can lie far from the usual one, which rests on the sound waves.", "The dispersion's lines are in the reciprocal axes of the conventional cell, and run from Γ up to the wave that doubles the primitive cell. A point with * is interpolated, which is least sure for the lowest branches, and can make a real mode imaginary. At ζ = 0 the longitudinal modes have their shift for that direction. On a superlattice under 10 Å across, a low mode with * can be off by half or more, as one was in our test of HfVGe.", "Wavevectors q are in the reciprocal axes of the conventional cell.", "The remaining notes are on the crystal's structure and ground state.", "The gap in r²SCAN is typically 20 to 30% too narrow, by our tests."], "caution": "Some of these results are doubtful; see the notes after them.", "values": {"has_imaginary_modes": null, "highest_frequency_cm-1": 1074, "optical_frequencies_at_gamma_cm-1": [20, 54, 69, 74, 80, 105, 115, 118, 127, 130, 150, 151, 155, 157, 180, 183, 186, 190, 195, 205, 221, 242, 246, 252, 253, 264, 274, 277, 280, 288, 298, 304, 315, 336, 410, 423, 431, 464, 488, 504, 524, 556, 556, 562, 567, 600, 602, 721, 722, 956, 958, 961, 964, 969, 1003, 1015, 1024], "highest_longitudinal_frequency_at_gamma_cm-1": 1074, "frequencies_at_zone_boundary_cm-1": {"q = (1/2, 0, 0)": [35, 59, 84, 94, 95, 104, 113, 122, 128, 132, 134, 140, 146, 148, 165, 170, 173, 181, 184, 187, 217, 217, 218, 236, 246, 252, 255, 258, 259, 262, 280, 287, 295, 295, 296, 312, 348, 400, 406, 434, 478, 482, 498, 508, 582, 591, 600, 603, 608, 617, 725, 726, 939, 945, 957, 967, 970, 971, 989, 991], "q = (0, 1/2, 0)": [40, 40, 51, 51, 74, 74, 80, 80, 114, 114, 115, 115, 134, 134, 147, 147, 166, 166, 179, 179, 197, 197, 204, 204, 247, 247, 249, 249, 273, 273, 287, 287, 306, 306, 339, 339, 385, 385, 421, 421, 490, 490, 514, 514, 557, 557, 564, 564, 600, 600, 727, 727, 961, 961, 968, 968, 986, 986, 1056, 1056], "q = (0, 0, 1/2)": [48, 48, 60, 60, 77, 77, 87, 87, 103, 103, 112, 112, 127, 127, 146, 146, 172, 172, 191, 191, 196, 196, 212, 212, 245, 245, 257, 257, 267, 267, 285, 285, 302, 302, 337, 337, 388, 388, 418, 418, 493, 493, 508, 508, 556, 556, 567, 567, 602, 602, 730, 730, 954, 954, 958, 958, 999, 999, 1046, 1046], "q = (0, 1/2, 1/2)": [56, 56, 56, 56, 77, 77, 87, 87, 104, 104, 105, 105, 142, 142, 156, 156, 167, 167, 184, 184, 185, 185, 208, 208, 246, 246, 246, 246, 279, 279, 291, 291, 294, 294, 339, 339, 400, 400, 421, 421, 474, 474, 517, 517, 555, 555, 565, 565, 600, 600, 732, 732, 953, 953, 976, 976, 976, 976, 1055, 1055], "q = (1/2, 0, 1/2)": [59, 59, 80, 80, 102, 102, 123, 123, 133, 133, 140, 140, 144, 144, 168, 168, 178, 178, 185, 185, 218, 218, 224, 224, 241, 241, 265, 265, 273, 273, 284, 284, 288, 288, 303, 303, 371, 371, 417, 417, 488, 488, 500, 500, 588, 588, 601, 601, 608, 608, 727, 727, 942, 942, 961, 961, 971, 971, 989, 989], "q = (1/2, 1/2, 1/2)": [65, 65, 77, 77, 108, 108, 112, 112, 133, 133, 134, 134, 146, 146, 168, 168, 185, 185, 190, 190, 206, 206, 234, 234, 248, 248, 252, 252, 274, 274, 276, 276, 290, 290, 319, 319, 372, 372, 411, 411, 481, 481, 508, 508, 585, 585, 600, 600, 607, 607, 731, 731, 940, 940, 966, 966, 967, 967, 990, 990], "q = (1/2, 1/2, 0)": [66, 66, 95, 95, 99, 99, 111, 111, 126, 126, 132, 132, 147, 147, 166, 166, 181, 181, 190, 190, 210, 210, 238, 238, 247, 247, 255, 255, 263, 263, 275, 275, 290, 290, 317, 317, 376, 376, 413, 413, 486, 486, 500, 500, 585, 585, 604, 604, 608, 608, 729, 729, 940, 940, 961, 961, 971, 971, 991, 991]}, "dispersion_cm-1": {"(ζ, 0, 0)": {"ζ = 0": [0, 0, 0, 20, 69, 72, 74, 80, 105, 115, 118, 127, 131, 150, 155, 157, 160, 180, 183, 186, 195, 196, 205, 221, 246, 252, 253, 264, 269, 277, 279, 288, 297, 304, 315, 336, 345, 410, 423, 431, 471, 488, 504, 526, 556, 556, 567, 600, 601, 602, 721, 730, 956, 958, 961, 964, 1003, 1005, 1023, 1024], "ζ = 1/4*": [50, 54, 60, 83, 90, 104, 105, 108, 119, 122, 132, 135, 140, 142, 155, 160, 160, 176, 180, 188, 204, 205, 208, 232, 242, 252, 253, 257, 259, 268, 276, 280, 282, 286, 323, 343, 375, 386, 416, 424, 482, 490, 500, 505, 573, 582, 589, 597, 607, 607, 725, 727, 944, 949, 960, 962, 986, 993, 999, 1008], "ζ = 1/2": [35, 59, 84, 94, 95, 104, 113, 122, 128, 132, 134, 140, 146, 148, 165, 170, 173, 181, 184, 187, 217, 217, 218, 236, 246, 252, 255, 258, 259, 262, 280, 287, 295, 295, 296, 312, 348, 400, 406, 434, 478, 482, 498, 508, 582, 591, 600, 603, 608, 617, 725, 726, 939, 945, 957, 967, 970, 971, 989, 991]}, "(0, ζ, 0)": {"ζ = 0": [0, 0, 0, 34, 54, 69, 74, 80, 105, 115, 118, 127, 130, 151, 152, 155, 157, 180, 183, 186, 190, 195, 206, 221, 242, 252, 253, 254, 274, 274, 277, 288, 297, 304, 315, 336, 379, 410, 423, 431, 464, 499, 505, 524, 556, 556, 562, 568, 600, 602, 722, 729, 958, 961, 964, 969, 981, 1015, 1024, 1070], "ζ = 1/4*": [23, 39, 39, 52, 55, 69, 79, 80, 98, 114, 115, 129, 132, 143, 147, 158, 166, 167, 178, 184, 194, 196, 205, 213, 244, 249, 252, 252, 272, 276, 283, 287, 301, 305, 320, 346, 373, 410, 414, 428, 474, 500, 504, 522, 556, 557, 562, 566, 599, 602, 724, 729, 959, 963, 963, 970, 982, 999, 1040, 1067], "ζ = 1/2": [40, 40, 51, 51, 74, 74, 80, 80, 114, 114, 115, 115, 134, 134, 147, 147, 166, 166, 179, 179, 197, 197, 204, 204, 247, 247, 249, 249, 273, 273, 287, 287, 306, 306, 339, 339, 385, 385, 421, 421, 490, 490, 514, 514, 557, 557, 564, 564, 600, 600, 727, 727, 961, 961, 968, 968, 986, 986, 1056, 1056]}, "(0, 0, ζ)": {"ζ = 0": [0, 0, 0, 20, 62, 69, 74, 80, 105, 118, 118, 127, 133, 150, 155, 155, 157, 180, 186, 187, 195, 201, 205, 221, 246, 252, 253, 258, 264, 274, 279, 288, 292, 304, 315, 336, 373, 410, 423, 431, 471, 488, 504, 529, 556, 556, 567, 567, 600, 602, 721, 732, 956, 958, 961, 964, 994, 1003, 1024, 1060], "ζ = 1/4*": [30, 34, 46, 58, 65, 72, 75, 77, 107, 108, 115, 118, 126, 147, 148, 153, 166, 177, 184, 193, 194, 201, 204, 219, 244, 250, 252, 262, 269, 269, 282, 285, 292, 305, 320, 350, 368, 412, 412, 426, 478, 494, 503, 522, 556, 556, 567, 567, 600, 603, 725, 732, 956, 956, 959, 960, 997, 1001, 1033, 1056], "ζ = 1/2": [48, 48, 60, 60, 77, 77, 87, 87, 103, 103, 112, 112, 127, 127, 146, 146, 172, 172, 191, 191, 196, 196, 212, 212, 245, 245, 257, 257, 267, 267, 285, 285, 302, 302, 337, 337, 388, 388, 418, 418, 493, 493, 508, 508, 556, 556, 567, 567, 602, 602, 730, 730, 954, 954, 958, 958, 999, 999, 1046, 1046]}}, "density_of_states": {"bin_width_cm-1": 100, "percent_of_modes": [10, 24, 22, 6, 7, 10, 3, 3, 0, 11, 2]}, "mean_frequency_cm-1": 384, "mean_frequency_by_element_cm-1": {"Sr": 143, "Be": 719, "O": 394}, "debye_temperature_of_the_mean_frequency_K": 736, "widest_gap_cm-1": 205, "branch_groups": [{"branches": 40, "range_cm-1": [0, 434], "kinetic_energy_percent": {"O": 50, "Sr": 45}}, {"branches": 4, "range_cm-1": [464, 530], "kinetic_energy_percent": {"O": 90}}, {"branches": 6, "range_cm-1": [555, 620], "kinetic_energy_percent": {"Be": 55, "O": 44}}, {"branches": 2, "range_cm-1": [721, 734], "kinetic_energy_percent": {"O": 88, "Be": 12}}, {"branches": 8, "range_cm-1": [939, 1074], "kinetic_energy_percent": {"Be": 74, "O": 26}}], "zero_point_energy_meV_per_atom": 71.3, "vibrational_free_energy_meV_per_atom": {"50 K": 71, "100 K": 69, "200 K": 58, "298 K": 40, "600 K": -52, "1000 K": -227}, "vibrational_entropy_J_per_K_mol_atoms": {"50 K": 1.9, "100 K": 6.2, "200 K": 14.6, "298 K": 21.3, "600 K": 35.9, "1000 K": 47.8}, "isochoric_heat_capacity_J_per_K_mol_atoms": {"50 K": 3.8, "100 K": 9.0, "200 K": 15.2, "298 K": 18.5, "600 K": 22.6, "1000 K": 24.0}, "isochoric_specific_heat_at_298_K_J_per_g_K": 0.512, "mean_on_site_force_constant_N_per_m": {"Sr": 130, "Be": 316, "O": 197}, "rms_displacement_along_one_axis_at_298_K_Å": null, "rms_displacement_along_one_axis_at_0_K_Å": null, "rms_displacement_by_axis_at_298_K_Å": null}, "structure": {"cell": {"a": 3.715, "b": 9.599, "c": 7.902, "beta": 99.15}, "sites": [["Sr", "2a", 0, 0, 0], ["Sr", "4e", 0.4299, 0.1811, 0.6572], ["Be", "4e", 0.131, 0.6066, 0.1447], ["O", "2c", 0, 0, 0.5], ["O", "4e", 0.0087, 0.7396, 0.6217], ["O", "4e", 0.422, 0.5599, 0.2961]], "relaxed_in": "r²SCAN", "starting_structure": "a calculated one from the Open Quantum Materials Database"}, "ground_state": {"method": "r²SCAN", "program": "dft", "energy_above_hull_meV_per_atom": 3, "magnetic_order": "none"}, "notes_on_the_results": {"notes": ["The zone's boundary is listed only where a wave doubles the cell. The softest mode there has 60% of its kinetic energy on Sr and 38% on O. O moves furthest.", "A mode at Γ or on the zone's boundary is too soft, beside the calculation's noise, to be sure of its frequency or that it's real, so the displacements are unsettled and may be far off, and the sums at 50 to 200 K are less sure than the rest."]}, "run_times": {"this_property": ["r²SCAN single point, 37 runs (20 atoms, 48 k-points): 15 to 24 s each on 4 vCPUs (AMD EPYC), summing to 12 min.", "r²SCAN single point, 108 runs (40 atoms, 24 k-points): 10 to 22 s each on 16 vCPUs, summing to 27 min.", "r²SCAN DFPT permittivity and Born charges with their ground state (20 atoms, 36 k-points, further k-points of its own for the field's response): 14 s on 16 vCPUs (AMD EPYC).", "phonopy, phonon spectrum and thermal properties from given force constants (20 atoms): 6 s on 4 vCPUs (AMD EPYC).", "phonopy, phonon density of states from given force constants (20 atoms): 4 s on 4 vCPUs (AMD EPYC).", "phonopy, phonon dispersion from given force constants (20 atoms): 3 s on 4 vCPUs (AMD EPYC).", "Together these used 8.0 vCPU-hours."]}}